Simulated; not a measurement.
{"material": "amorphous SiO₂/largely crystalline HfO₂ with an oxide layer of 75% V and 25% Mg", "family": "dipole layers between amorphous silica and largely crystalline hafnia", "design": {"dopant": "Mg", "codopant": "V", "share": 75}, "added_cations_1e14_per_cm2": {"Mg": 1.81, "V": 5.44}, "method": "Learned potentials made this structure. NEP89 quenched the two films, and PET-MAD relaxed them, and then, with every mass set to 25 u, melted the middle of the stack at 5000 K, held it at 3200 K for 4.5 ps, cooled it to 1400 K in 9 ps and then to 100 K, and relaxed it. r²SCAN at 500 eV (PAW, Γ point, dipole correction) then relaxed it for up to 12 steps, towards 0.12 eV/Å. Atoms tagged 0 stayed where the potentials put them, and those tagged 2 moved as one body. The undoped stacks' and crystalline oxides' values were calculated beforehand in the DFT code, with the same PAW files. A threshold shift is the vacuum step of a blank, which is the same stack with a layer of HfO₂, less this stack's.", "check_against_measurements": "This method missed its check: for six elements, differences between mean shifts were 0.32 V off, where 0.25 was allowed and predicting no change gives 0.44. That supports a large change's direction, and not its size. The other quantities are unchecked. No measured shift was compared for V.", "limits": "There is no silicon channel, gate metal or fixed charge, and the layer was put at the interface by hand. The potentials have no explicit long-range electrostatics. PET-MAD's energies favour large dipoles more than r²SCAN's do, so it probably exaggerates differences between layers. The slab's free faces can set its gap. The melt's height is fixed by an assumed volume for each oxide, which the added thickness mostly repeats.", "note": "This is one small glass. Its step scatters from glass to glass by 0.6 to 1.2 V, depending on the layer, so only the mean of many is a prediction. A state's shares are as the DFT code divides it among the atoms, and another division would give other shares.", "zero_of_the_shifts": "The blank only adds HfO₂ to HfO₂, which should shift nothing, yet its vacuum step lies 0.26 ± 0.05 V from that of the stack with no layer, for an unknown cause. So the zero of these shifts is unsure by about that much, and those from the blank were mostly more negative than the measured ones. This layer's mean shift is negative from the blank and positive from the stack with no layer, so the calculation doesn't show which way it moves a threshold.", "threshold_shift_of_all_cells_V": {"mean": -0.154, "standard_error": 0.07, "cells": 122, "mean_from_the_stack_with_no_layer": 0.121}, "r2SCAN": {"vacuum_step_hafnia_less_silica_eV": -0.359, "slab_gap_eV": 1.995, "highest_filled_state_shares": {"O": 0.96, "Si": 0.0, "Hf": 0.04, "V": 0.0, "Mg": 0.0}, "lowest_empty_state_shares": {"O": 0.26, "Si": 0.0, "Hf": 0.03, "V": 0.7, "Mg": 0.0}, "threshold_shift_V": -1.266, "largest_force_left_eV_per_angstrom": 0.432, "dopants": {"Mg": {"effective_coordination_number": 4.25, "oxygen_bond_angstrom": 1.997, "share_of_its_oxygens_on_Si": 0.11, "share_of_its_oxygens_on_Hf": 0.44}, "V": {"effective_coordination_number": 3.84, "oxygen_bond_angstrom": 1.711, "share_of_its_oxygens_on_Si": 0.0, "share_of_its_oxygens_on_Hf": 0.57}}, "Si_O_Si_bridges": 48, "oxygens_on_one_Si": 0, "O_O_bonds": 0}, "structure_from_the_learned_potentials": {"cell_angstrom": [10.5, 10.5, 30.0], "elements": "O Si O O O O O O O O O O O Si Si Si O O Si Si O O O O Si Si O Si Si O Si O Si O O O O Si O Si Si O O O Si O O O O O Si O O O O O O O Si O Si O Si O O Si Si Si Si O O O O Hf O O O Hf O O O Hf O O Hf O O Hf Hf O O Hf O O O O Hf O O O O Hf Hf O Hf O Hf Hf O Hf O O O Hf O O Hf O O Hf O O O Hf Hf O Hf O O O O Hf Hf O O Hf O O O O O Hf O O O O V O O O V Mg O O O O O V O V V O O V O Mg O O O", "tags": "1001100011101111001100100000111001101100011111010110100111100001110011001211212221112211222111111221212222212112122211212211211122122112211122211111111111111111111111111", "positions_angstrom": [[7.679, 8.993, 12.296], [8.002, 7.991, 6.273], [7.133, 3.147, 7.644], [7.898, 6.574, 9.719], [0.991, 5.762, 10.638], [8.863, 3.274, 5.736], [6.727, 7.056, 5.887], [1.797, 2.548, 8.723], [9.807, 7.214, 12.239], [4.334, 5.527, 12.897], [3.254, 6.826, 10.986], [3.029, 1.208, 6.809], [10.245, 9.813, 12.344], [6.541, 10.127, 11.969], [9.884, 3.251, 12.077], [3.23, 6.714, 12.609], [7.755, 9.486, 5.612], [6.931, 1.698, 5.388], [4.766, 4.592, 11.594], [3.527, 9.633, 12.348], [6.109, 5.636, 8.02], [7.339, 0.576, 7.748], [10.42, 3.281, 10.52], [2.779, 5.827, 8.625], [5.842, 5.8, 6.432], [6.678, 1.872, 8.515], [9.803, 2.257, 8.192], [6.895, 0.259, 6.189], [4.85, 9.168, 9.712], [1.725, 6.38, 13.094], [0.434, 6.033, 12.16], [10.271, 7.116, 8.404], [10.006, 3.238, 6.874], [3.538, 8.201, 13.134], [5.566, 3.243, 12.02], [5.298, 10.439, 6.191], [5.807, 5.376, 10.64], [6.965, 2.509, 11.591], [10.113, 4.796, 7.32], [2.876, 5.554, 7.025], [8.895, 7.682, 9.063], [7.003, 2.155, 10.025], [8.988, 3.224, 14.177], [6.089, 9.996, 10.411], [9.234, 8.678, 11.808], [0.147, 1.893, 12.634], [8.03, 8.326, 7.858], [3.371, 4.301, 10.765], [1.516, 6.285, 6.44], [3.152, 10.021, 14.89], [0.713, 0.544, 11.917], [4.183, 9.732, 8.357], [7.111, 1.078, 12.34], [0.881, 2.665, 6.224], [4.234, 6.1, 6.302], [9.249, 8.764, 10.19], [3.266, 7.485, 15.83], [3.66, 9.355, 10.776], [2.542, 5.611, 10.183], [3.01, 3.944, 6.832], [10.464, 6.344, 6.981], [6.355, 4.455, 5.617], [4.367, 0.51, 7.395], [10.372, 4.649, 12.712], [0.609, 0.799, 10.292], [6.311, 6.335, 9.456], [2.219, 2.569, 7.143], [7.271, 3.165, 6.032], [0.38, 2.19, 9.445], [5.44, 7.698, 9.459], [9.401, 7.14, 5.974], [5.075, 1.674, 8.297], [7.399, 7.303, 20.975], [9.192, 10.052, 24.185], [2.075, 6.21, 19.028], [0.155, 6.468, 16.615], [5.692, 8.588, 22.791], [9.269, 3.23, 20.382], [2.192, 0.811, 22.605], [2.193, 3.336, 22.793], [7.442, 0.845, 24.56], [5.628, 1.946, 17.1], [4.622, 4.994, 20.374], [5.446, 1.288, 19.122], [7.441, 7.47, 23.081], [3.94, 6.096, 24.552], [8.556, 8.017, 16.44], [4.486, 9.924, 18.561], [2.192, 10.053, 24.186], [3.943, 8.904, 24.612], [9.19, 0.805, 22.602], [5.522, 7.085, 20.197], [5.905, 9.242, 19.884], [7.188, 10.426, 17.749], [4.135, 7.916, 18.705], [1.186, 1.305, 18.495], [7.335, 0.242, 19.808], [3.942, 0.846, 24.556], [2.192, 8.586, 22.794], [9.786, 2.2, 16.452], [5.693, 6.062, 22.6], [2.578, 5.228, 20.675], [3.942, 2.221, 23.085], [9.192, 3.331, 22.796], [5.692, 4.805, 24.181], [7.439, 3.655, 24.611], [3.94, 7.472, 23.083], [2.215, 1.55, 20.301], [7.441, 8.904, 24.608], [0.315, 5.294, 18.369], [0.694, 8.741, 15.54], [0.443, 3.652, 24.611], [7.384, 2.045, 20.938], [5.693, 10.054, 24.185], [9.194, 8.583, 22.793], [0.439, 6.094, 24.561], [9.269, 7.698, 20.316], [3.561, 7.263, 20.965], [9.195, 6.055, 22.6], [2.155, 8.229, 19.517], [2.186, 6.06, 22.602], [3.942, 3.655, 24.611], [2.653, 3.476, 19.293], [7.584, 5.038, 18.273], [0.441, 7.466, 23.086], [7.521, 4.412, 20.271], [5.7, 3.234, 20.285], [9.85, 10.178, 17.225], [0.442, 8.902, 24.612], [7.441, 6.096, 24.552], [8.953, 1.508, 19.104], [2.192, 4.804, 24.184], [7.441, 2.218, 23.086], [0.462, 4.704, 20.382], [3.961, 2.311, 21.021], [0.442, 2.218, 23.085], [5.692, 3.338, 22.79], [8.272, 3.359, 11.875], [9.071, 6.387, 18.812], [8.795, 9.505, 19.99], [5.694, 0.812, 22.604], [9.192, 4.803, 24.185], [0.44, 0.843, 24.556], [3.914, 5.114, 17.284], [3.761, 2.562, 16.716], [7.186, 10.057, 15.028], [8.468, 3.11, 15.663], [1.37, 4.164, 17.006], [0.325, 8.215, 18.514], [2.944, 10.166, 19.941], [2.447, 8.915, 15.905], [5.113, 9.81, 14.923], [5.848, 8.332, 16.322], [6.94, 2.253, 15.674], [6.121, 3.553, 18.293], [2.234, 0.123, 12.423], [4.829, 0.18, 16.735], [7.28, 9.244, 16.437], [6.217, 6.463, 18.425], [2.943, 3.826, 17.535], [10.122, 1.17, 17.809], [5.096, 10.089, 12.865], [9.405, 3.875, 18.5], [10.262, 8.058, 16.829], [0.676, 7.699, 20.959], [4.699, 6.879, 17.096], [0.44, 2.125, 20.991], [8.065, 4.672, 16.338], [2.549, 9.383, 17.587]]}, "structure_after_r2SCAN": {"cell_angstrom": [10.5, 10.5, 30.0], "elements": "O Si O O O O O O O O O O O Si Si Si O O Si Si O O O O Si Si O Si Si O Si O Si O O O O Si O Si Si O O O Si O O O O O Si O O O O O O O Si O Si O Si O O Si Si Si Si O O O O Hf O O O Hf O O O Hf O O Hf O O Hf Hf O O Hf O O O O Hf O O O O Hf Hf O Hf O Hf Hf O Hf O O O Hf O O Hf O O Hf O O O Hf Hf O Hf O O O O Hf Hf O O Hf O O O O O Hf O O O O V O O O V Mg O O O O O V O V V O O V O Mg O O O", "tags": "1001100011101111001100100000111001101100011111010110100111100001110011001211212221112211222111111221212222212112122211212211211122122112211122211111111111111111111111111", "positions_angstrom": [[7.638, 8.999, 12.311], [8.002, 7.991, 6.273], [7.133, 3.147, 7.644], [7.894, 6.575, 9.715], [0.967, 5.752, 10.654], [8.863, 3.274, 5.736], [6.727, 7.056, 5.887], [1.797, 2.548, 8.723], [9.784, 7.217, 12.249], [4.323, 5.554, 12.88], [3.208, 6.851, 10.988], [3.029, 1.208, 6.809], [10.192, 9.837, 12.351], [6.483, 10.123, 12.004], [9.904, 3.251, 12.025], [3.201, 6.726, 12.612], [7.755, 9.486, 5.612], [6.931, 1.698, 5.388], [4.762, 4.613, 11.592], [3.5, 9.641, 12.414], [6.109, 5.636, 8.02], [7.339, 0.576, 7.748], [10.377, 3.297, 10.472], [2.779, 5.827, 8.625], [5.842, 5.8, 6.432], [6.678, 1.872, 8.515], [9.803, 2.257, 8.192], [6.895, 0.259, 6.189], [4.82, 9.174, 9.739], [1.705, 6.36, 13.102], [0.406, 6.028, 12.179], [10.271, 7.116, 8.404], [10.006, 3.238, 6.874], [3.481, 8.205, 13.165], [5.567, 3.26, 12.007], [5.298, 10.439, 6.191], [5.8, 5.388, 10.631], [6.963, 2.504, 11.613], [10.113, 4.796, 7.32], [2.876, 5.554, 7.025], [8.895, 7.682, 9.063], [7.05, 2.177, 10.03], [8.52, 4.049, 14.715], [6.058, 10.007, 10.436], [9.194, 8.681, 11.824], [0.139, 1.922, 12.64], [8.03, 8.326, 7.858], [3.362, 4.322, 10.768], [1.516, 6.285, 6.44], [3.135, 10.134, 14.917], [0.688, 0.546, 11.937], [4.183, 9.732, 8.357], [7.055, 1.074, 12.366], [0.881, 2.665, 6.224], [4.234, 6.1, 6.302], [9.226, 8.759, 10.203], [3.258, 7.763, 16.308], [3.65, 9.362, 10.828], [2.519, 5.624, 10.188], [3.01, 3.944, 6.832], [10.464, 6.344, 6.981], [6.355, 4.455, 5.617], [4.367, 0.51, 7.395], [10.353, 4.624, 12.718], [0.582, 0.815, 10.311], [6.302, 6.35, 9.452], [2.219, 2.569, 7.143], [7.271, 3.165, 6.032], [0.379, 2.184, 9.433], [5.425, 7.709, 9.467], [9.401, 7.14, 5.974], [5.075, 1.674, 8.297], [7.111, 7.498, 21.681], [8.96, 10.07, 24.886], [1.826, 6.424, 19.785], [-0.208, 6.816, 17.329], [5.46, 8.607, 23.492], [9.133, 3.443, 21.062], [1.96, 0.83, 23.306], [1.96, 3.355, 23.494], [7.21, 0.864, 25.262], [5.403, 2.352, 17.649], [4.373, 5.102, 21.12], [5.148, 1.455, 19.593], [7.209, 7.488, 23.782], [3.708, 6.115, 25.254], [8.377, 8.601, 17.271], [4.322, 10.122, 18.832], [1.96, 10.072, 24.887], [3.711, 8.922, 25.314], [8.958, 0.824, 23.303], [5.27, 7.52, 20.836], [5.705, 9.487, 20.343], [7.144, 11.031, 18.188], [3.715, 8.19, 19.325], [0.955, 1.856, 18.997], [7.128, 0.542, 20.281], [3.71, 0.864, 25.257], [1.96, 8.605, 23.495], [9.358, 2.654, 16.955], [5.46, 6.081, 23.301], [2.382, 5.348, 21.347], [3.71, 2.24, 23.787], [8.96, 3.35, 23.498], [5.46, 4.824, 24.883], [7.207, 3.674, 25.312], [3.708, 7.491, 23.784], [1.99, 1.768, 20.815], [7.209, 8.922, 25.309], [0.07, 5.628, 19.061], [0.623, 8.945, 16.082], [0.211, 3.671, 25.312], [7.1, 2.121, 21.598], [5.461, 10.073, 24.886], [8.961, 8.601, 23.494], [0.207, 6.112, 25.262], [8.95, 7.993, 21.112], [3.357, 7.429, 21.67], [8.963, 6.074, 23.301], [1.957, 8.454, 20.398], [1.954, 6.079, 23.304], [3.71, 3.674, 25.312], [2.512, 3.681, 19.92], [7.347, 5.295, 19.092], [0.209, 7.485, 23.788], [7.348, 4.539, 21.027], [5.438, 3.39, 21.004], [9.867, 10.633, 17.746], [0.21, 8.921, 25.314], [7.209, 6.115, 25.254], [8.818, 1.783, 19.742], [1.959, 4.823, 24.885], [7.209, 2.237, 23.788], [0.268, 4.81, 21.051], [3.722, 2.398, 21.685], [0.21, 2.236, 23.786], [5.46, 3.356, 23.492], [8.285, 3.28, 12.053], [8.868, 6.716, 19.593], [8.534, 9.736, 20.531], [5.462, 0.83, 23.305], [8.96, 4.822, 24.886], [0.208, 0.862, 25.258], [3.698, 5.355, 17.955], [3.476, 2.824, 17.315], [6.843, 10.028, 15.478], [8.074, 3.627, 16.17], [1.117, 4.51, 17.686], [0.42, 8.633, 19.03], [2.655, 10.403, 20.307], [2.429, 9.193, 16.154], [4.996, 10.634, 15.1], [5.628, 8.769, 17.638], [6.571, 2.685, 16.089], [5.931, 3.776, 19.036], [2.201, 0.133, 12.437], [4.839, 0.572, 17.029], [6.993, 9.652, 17.097], [5.903, 6.656, 19.195], [2.686, 4.088, 18.167], [9.898, 1.645, 18.313], [5.042, 10.165, 12.904], [9.183, 4.184, 19.178], [10.168, 8.474, 17.456], [0.388, 7.845, 21.644], [4.444, 7.132, 17.793], [0.248, 2.207, 21.663], [7.662, 5.037, 17.111], [2.623, 9.98, 17.63]]}, "run_times": ["melt and quench of 2 cells with the learned potential PET-MAD, 64 runs (169 atoms): 4,422 to 5,879 s each on 4 vCPUs (AMD EPYC).", "r²SCAN relaxation, 128 runs (169 atoms): 109 to 1,428 s each on 16 vCPUs (AMD EPYC, Intel Xeon).", "HSE06 single point, 4 runs (169 atoms): 686 to 1,022 s each on 16 vCPUs (AMD EPYC)."]}